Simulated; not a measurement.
{"conductor": "WC (WC type)", "boundary": "(10-12) twin boundary", "disorientation_deg": 82, "series": ["The resistance of grain boundaries in WC (WC type): twins by 180° on planes through [1-210]", "The resistance of grain boundaries in WC (WC type): twins by 180° about the boundary's normal", "The resistance of the (10-12) twin boundary in WC type conductors"], "method": "Landauer transmission at zero bias between two semi-infinite perfect crystals, from plane-wave PAW DFT in our DFT code, in r²SCAN, PBEsol, LAK (the meta-GGA of Lebeda, Aschebrock and Kümmel) and PBEsol+SOC (with spin–orbit coupling), all on one structure. The junction's potential comes from a slab of 110 atoms, with about 25 Å or more of each crystal, k-points that span 57 Å or more, Fermi–Dirac occupations at 300 K and no search for lower electronic states. Each crystal's potential comes from a bulk run of its own. The plane waves fade out smoothly around 390 eV in r²SCAN, 390 eV in PBEsol, 570 eV in LAK and 390 eV in PBEsol+SOC. The conductance per area, G, is averaged over the electrons' energies at 300 K, with the atoms at rest, and is summed over 829 inequivalent k-points in r²SCAN, which the program refined. With G₁ and G₂ the perfect crystals' ballistic conductances, the specific resistance is 1/G − (1/G₁ + 1/G₂)/2, a formula that takes the arriving electrons' directions to be randomised. 1 fΩ m² is 10⁻¹⁵ Ω m². In r²SCAN, PBEsol, LAK and PBEsol+SOC we left out the program's second self-consistent run, at 300 K and on refined k-points.", "structure_found_by": "The clean boundary is flat, ordered and at 0 K. 839 trials on interatomic potentials, ranked by the learned potential PET-MAD, proposed its forms, at the crystal's own composition. r²SCAN relaxed the best in a periodic bicrystal, whose boundaries are about 13 Å apart, and this is the lowest that ended soundly, or the simplest that ties with it. It was then set between two perfect crystals at r²SCAN's lattice, which were held at the offset of that bicrystal's grains, and r²SCAN relaxed the 19 Å between them again, in a slab with about 7 Å or more of each.", "tests": "On 15 ordered grain boundaries in 11 conductors, 25 Å of each crystal in the slab changed the resistance by at most 0.5%. Relaxing a region about 10 Å thicker around each of those boundaries changed its resistance by at most 2%. As a second code, SIESTA with TBtrans repeated 200 of our smaller ordered boundaries in PBEsol, on the same structures and by the same formula. Of those, 95 had a guest, and 183 were drawn at random. It gave no result on 2 more. Our DFT code's whole resistance differed from SIESTA's by a median 1.3%, and by at most 20%.", "lab_check": "We found no usable measurement of the resistance of a boundary or fault in such a compound. On elemental metals' clean boundaries this method missed its lab check, as in earlier studies, since real polycrystals resisted up to several times as much.", "results": {"r²SCAN": {"specific_resistance_fOhm_m2": 4.21, "conductance_per_fOhm_m2": 0.1233, "perfect_crystal's_ballistic_conductance_per_fOhm_m2": 0.257, "percent_of_channels_reflected": 52.0, "program's_estimate_of_the_k_sum's_error_in_the_conductance_percent": 0.8}, "PBEsol": {"specific_resistance_fOhm_m2": 3.89, "conductance_per_fOhm_m2": 0.1355, "perfect_crystal's_ballistic_conductance_per_fOhm_m2": 0.286, "percent_of_channels_reflected": 52.6, "program's_estimate_of_the_k_sum's_error_in_the_conductance_percent": 0.8}, "LAK": {"specific_resistance_fOhm_m2": 4.56, "conductance_per_fOhm_m2": 0.106, "perfect_crystal's_ballistic_conductance_per_fOhm_m2": 0.205, "percent_of_channels_reflected": 48.3, "program's_estimate_of_the_k_sum's_error_in_the_conductance_percent": 0.9}, "PBEsol+SOC": {"specific_resistance_fOhm_m2": 4.78, "conductance_per_fOhm_m2": 0.1162, "perfect_crystal's_ballistic_conductance_per_fOhm_m2": 0.261, "percent_of_channels_reflected": 55.5, "program's_estimate_of_the_k_sum's_error_in_the_conductance_percent": 0.8}}, "range_across_methods_as_percent_of_their_mean": 20.4, "resistivity_that_one_such_boundary_across_a_line_every_10_nm_would_add_uOhm_cm": {"r²SCAN": 42.1, "PBEsol": 38.9, "LAK": 45.6, "PBEsol+SOC": 47.8}, "copper_calculated_likewise": {"boundary": "Σ5 (210)[001] symmetric tilt boundary", "specific_resistance_fOhm_m2": {"r²SCAN": 0.142, "PBEsol": 0.14, "LAK": 0.146}, "this_boundary's_over_that": {"r²SCAN": 30, "PBEsol": 28, "LAK": 31}}, "the_boundary": {"about": "In r²SCAN, for the clean boundary in the periodic bicrystal. A bond joins unlike atoms within 2.75 Å. An atom is disturbed if its neighbours lie, as a root mean square, over a tenth of the shortest bond from their places in either grain.", "lattice_constants_A": [2.913, 2.913, 2.836], "energy_J_m2": 2.43, "excess_volume_A3_per_A2": 0.14, "repeat's_area_A2": 16.9, "the_boundary's_plane_is": "no mirror or glide plane", "disturbed_atoms_per_nm2": 47.5, "net_bonds_missing_per_nm2": 11.9, "shortest_distances_A": {"bicrystal": {"C–C": 1.48, "C–W": 2.01, "W–W": 2.81}, "bulk": {"C–C": 2.84, "C–W": 2.2, "W–W": 2.84}}}, "its_electrons": {"method": "r²SCAN", "percent_reflected_at_0.15_eV_below_the_Fermi_level_at_it_and_0.15_eV_above": [59, 52, 40], "least_and_most_Bader_charge_e": {"between_the_crystals": {"W": [1.15, 1.53], "C": [-1.51, -1.12]}, "in_the_lower_crystal": {"W": 1.49, "C": -1.49}}}, "structure": {"repeat_in_the_plane_A": [[2.9127, 0.0, 0.0], [0.0, 5.7872, 0.0]], "lower_crystal": {"fills_the_heights_below_A": 3.143, "vectors_A": [[-2.9127, 0.0, 0.0], [0.0, -5.7872, 0.0], [1.4563, 2.1989, 1.236]], "atoms_A": [["W", 2.184, 0.881, 4.791], ["C", 0.728, 0.919, 6.439]]}, "atoms_between_A": [["W", 0.728, 4.468, 3.552], ["C", 0.728, 2.307, 3.971], ["W", 2.184, 0.881, 4.789], ["C", 2.184, 4.505, 5.207], ["W", 0.728, 3.078, 6.024], ["C", 0.728, 0.916, 6.449], ["W", 2.184, 5.28, 7.258], ["C", 2.184, 3.104, 7.677], ["W", 0.728, 1.682, 8.504], ["C", 0.728, 5.319, 8.923], ["W", 2.184, 3.887, 9.709], ["C", 2.184, 1.693, 10.189], ["W", 0.728, 0.281, 10.993], ["C", 0.728, 3.887, 11.324], ["W", 2.184, 2.531, 12.205], ["C", 0.728, 4.517, 12.666], ["W", 2.184, -0.009, 13.592], ["C", 2.184, 2.076, 14.162], ["W", 0.728, 3.521, 14.776], ["C", 0.728, 5.666, 15.22], ["W", 2.184, 1.316, 16.077], ["C", 2.184, 3.481, 16.452], ["W", 0.728, 4.9, 17.285], ["C", 0.728, 1.277, 17.708], ["W", 2.184, 2.709, 18.529], ["C", 2.184, 4.866, 18.937], ["W", 0.728, 0.507, 19.765], ["C", 0.728, 2.667, 20.176], ["W", 2.184, 4.095, 21.0], ["C", 2.184, 0.469, 21.411]], "upper_crystal": {"fills_the_heights_above_A": 21.824, "vectors_A": [[2.9127, 0.0, 0.0], [0.0, 5.7872, 0.0], [-1.4563, -2.1989, 1.236]], "atoms_A": [["W", 0.728, 4.907, 17.292], ["C", 2.184, 4.868, 18.94]]}}, "run_times": ["r²SCAN relaxation between two leads, in our DFT code (52 atoms): 36 s on 32 vCPUs (AMD EPYC).", "r²SCAN transmission in our DFT code (110 atoms): 984 s on 32 vCPUs (AMD EPYC 9755).", "PBEsol transmission in our DFT code (110 atoms): 322 s on 32 vCPUs (AMD EPYC).", "LAK transmission in our DFT code (110 atoms): 2,377 s on 32 vCPUs (Intel Xeon).", "PBEsol+SOC transmission in our DFT code (110 atoms): 220 s on one H100."]}